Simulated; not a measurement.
{"formula": "La3Ru3Al", "space_group": "Cmcm", "property": "electric field gradients and quadrupole couplings", "method": {"name": "r²SCAN", "program": "dft", "known_error": "In our tests on 74 crystals, 83 quadrupole couplings of various elements lay typically 10% from the measured ones, and within 25% four times in five, though small ones can be far off."}, "notes": ["The gradients are for atoms at rest. Vzz is the tensor's principal value of largest size. A coupling is the size of eQVzz/h, for the isotope's tabulated quadrupole moment Q (Stone, IAEA, INDC(NDS)-0833, 2021). A site's number counts its element's sites in the structure's order."], "caution": "Some of these results are doubtful; see the notes after them.", "values": {"sites": {"La1": {"Vzz_1e21_V_per_m2": -4.92, "asymmetry": 0.15, "isotope": "139La", "quadrupole_coupling_size_MHz": 24.5, "highest_NQR_line_MHz": 5.24}, "La2": {"Vzz_1e21_V_per_m2": -12.5, "asymmetry": 0.79, "isotope": "139La", "quadrupole_coupling_size_MHz": 62.3, "highest_NQR_line_MHz": 12.5}, "Ru1": {"Vzz_1e21_V_per_m2": -1.99, "asymmetry": 0.78, "isotope": "101Ru", "quadrupole_coupling_size_MHz": 22.2, "highest_NQR_line_MHz": 6.08}, "Ru2": {"Vzz_1e21_V_per_m2": -12.3, "asymmetry": 0.95, "isotope": "101Ru", "quadrupole_coupling_size_MHz": 137, "highest_NQR_line_MHz": 36.6}, "Al": {"Vzz_1e21_V_per_m2": 4.23, "asymmetry": 0.51, "Vzz_axis": "at 88° to its shortest bond (to Ru)", "isotope": "27Al", "quadrupole_coupling_size_MHz": 15.0, "highest_NQR_line_MHz": 4.3}}}, "structure": {"cell": {"a": 4.109, "b": 11.267, "c": 13.591}, "sites": [["La", "4c", 0, 0.0256, 0.25], ["La", "8f", 0, 0.2986, 0.107], ["Ru", "4c", 0, 0.7315, 0.25], ["Ru", "8f", 0, 0.4124, 0.5845], ["Al", "4a", 0, 0, 0]], "relaxed_in": "r²SCAN", "starting_structure": "a calculated one from the Alexandria database"}, "ground_state": {"method": "r²SCAN", "program": "dft", "energy_above_hull_meV_per_atom": 72, "magnetic_order": "none"}, "notes_on_the_results": {"notes": ["By Löwdin's projections, Al's p orbital along the axis of Vzz holds 0.59 electrons, and the two across it 0.74 each on average. These counts move charge from anions to cations, so they compare only between sites with like neighbours, and to about 0.03 electron. In our tests an imbalance of under 0.2 electron followed the gradient poorly.", "At La1, La2, Ru1 and Ru2, a coarser mesh of k-points may change the gradient by up to a quarter, or by 0.04 × 10²¹ V/m² where it is small.", "Where the asymmetry is near 1, Vzz's sign and axis say little."]}, "run_times": {"this_property": ["r²SCAN single point with electric field gradients, 2 runs (14 atoms): 14 s (324 k-points) and 26 s (648 k-points) on 16 vCPUs (AMD EPYC).", "r²SCAN single point (14 atoms, 324 k-points): 21 s on 16 vCPUs (AMD EPYC).", "Together these used 16 vCPU-minutes."]}}